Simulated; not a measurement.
{"formula": "Ba2ScMg2Bi4", "space_group": "C2/m", "property": "Bader charges", "method": {"name": "r²SCAN+rVV10, with Bader's analysis of the density", "program": "our DFT code", "known_error": "In our tests on over 100 crystals, our DFT code's and VASP's mean charges of an element differed by 0.01 e in the median, and by about 0.3 e at most, in perchlorates, where our DFT code's match a calculation with all the electrons."}, "notes": ["Sites are numbered by element in the order of the structure's list, and are given only where an element's atoms differ by 0.05 e or more.", "A Bader charge is not an oxidation state: in a salt it's usually smaller, and in an alloy it also counts how the atoms share the space.", "Our own script averages the atoms' charges, and gives any maximum of the density on a bond between two like atoms of a non-metal or metalloid to those atoms.", "Electrons between the atoms, as in an electride, count as an atom's unless the density has a maximum there.", "The values leave out spin–orbit coupling."], "values": {"mean_charges_e": {"Ba": 1.27, "Sc": 1.55, "Mg": 1.5, "Bi": -1.77}, "charges_of_unlike_sites_e": {"Bi1": -2.0, "Bi2": -1.54}, "mean_basin_volumes_Å3": {"Ba": 29.6, "Sc": 14.1, "Mg": 7.8, "Bi": 50.6}}, "structure": {"cell": {"a": 16.731, "b": 4.802, "c": 7.675, "beta": 108.99}, "sites": [["Ba", "4i", 0.1344, 0, 0.5893], ["Sc", "2a", 0, 0, 0], ["Mg", "4i", 0.33, 0, 0.0093], ["Bi", "4i", 0.2002, 0, 0.2034], ["Bi", "4i", 0.4986, 0, 0.7427]], "relaxed_in": "r²SCAN+rVV10", "starting_structure": "a calculated one from the Alexandria database"}, "ground_state": {"method": "r²SCAN+rVV10", "program": "our DFT code", "energy_above_hull_meV_per_atom": 27, "magnetic_order": "none"}, "notes_on_the_results": {"notes": ["The remaining notes are on the crystal's structure and ground state.", "Spin–orbit coupling takes the ground state's density of states at the Fermi level from 0.16 to 0.21 per eV per atom."]}, "run_times": {"this_property": ["Our DFT code, r²SCAN+rVV10 single point with Bader charges (9 atoms, 360 k-points): 18 s on 16 vCPUs (AMD EPYC)."]}}